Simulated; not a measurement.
{"material": "amorphous SiO₂/largely crystalline HfO₂ with an oxide layer of 75% Rb and 25% Ta", "family": "dipole layers between amorphous silica and largely crystalline hafnia", "design": {"dopant": "Ta", "codopant": "Rb", "share": 75}, "added_cations_1e14_per_cm2": {"Rb": 5.44, "Ta": 1.81}, "method": "Learned potentials made this structure. NEP89 quenched the two films, and PET-MAD relaxed them, and then, with every mass set to 25 u, melted the middle of the stack at 5000 K, held it at 3200 K for 4.5 ps, cooled it to 1400 K in 9 ps and then to 100 K, and relaxed it. r²SCAN at 500 eV (PAW, Γ point, dipole correction) then relaxed it for up to 12 steps, towards 0.12 eV/Å. Atoms tagged 0 stayed where the potentials put them, and those tagged 2 moved as one body. The undoped stacks' and crystalline oxides' values were calculated beforehand in the DFT code, with the same PAW files. A threshold shift is the vacuum step of a blank, which is the same stack with a layer of HfO₂, less this stack's.", "check_against_measurements": "This method missed its check: for six elements, differences between mean shifts were 0.32 V off, where 0.25 was allowed and predicting no change gives 0.44. That supports a large change's direction, and not its size. The other quantities are unchecked. No measured shift was compared for Rb.", "limits": "There is no silicon channel, gate metal or fixed charge, and the layer was put at the interface by hand. The potentials have no explicit long-range electrostatics. PET-MAD's energies favour large dipoles more than r²SCAN's do, so it probably exaggerates differences between layers. The slab's free faces can set its gap. The melt's height is fixed by an assumed volume for each oxide, which the added thickness mostly repeats.", "note": "This is one small glass. Its step scatters from glass to glass by 0.6 to 1.2 V, depending on the layer, so only the mean of many is a prediction. A state's shares are as the DFT code divides it among the atoms, and another division would give other shares.", "zero_of_the_shifts": "The blank only adds HfO₂ to HfO₂, which should shift nothing, yet its vacuum step lies 0.26 ± 0.05 V from that of the stack with no layer, for an unknown cause. So the zero of these shifts is unsure by about that much, and those from the blank were mostly more negative than the measured ones.", "threshold_shift_of_all_cells_V": {"mean": -1.514, "standard_error": 0.102, "cells": 122, "mean_from_the_stack_with_no_layer": -1.242}, "r2SCAN": {"vacuum_step_hafnia_less_silica_eV": 1.491, "slab_gap_eV": 2.263, "highest_filled_state_shares": {"O": 0.93, "Si": 0.0, "Hf": 0.06, "Rb": 0.02, "Ta": 0.0}, "lowest_empty_state_shares": {"O": 0.64, "Si": 0.22, "Hf": 0.0, "Rb": 0.04, "Ta": 0.11}, "threshold_shift_V": -3.135, "largest_force_left_eV_per_angstrom": 0.09, "dopants": {"Rb": {"effective_coordination_number": 4.65, "oxygen_bond_angstrom": 2.841, "share_of_its_oxygens_on_Si": 0.33, "share_of_its_oxygens_on_Hf": 0.52}, "Ta": {"effective_coordination_number": 4.03, "oxygen_bond_angstrom": 1.886, "share_of_its_oxygens_on_Si": 0.7, "share_of_its_oxygens_on_Hf": 0.0}}, "Si_O_Si_bridges": 43, "oxygens_on_one_Si": 9, "O_O_bonds": 0}, "structure_from_the_learned_potentials": {"cell_angstrom": [10.5, 10.5, 30.0], "elements": "O O O O O O Si Si Si O O O Si O Si Si Si Si O O O O O Si O O O Si O O Si O O O Si O O O Si O O Si O O O O O Si Si O Si O O O O O Si O O Si O Si O Si Si Si O O Si O O O O Hf Hf O Hf Hf O O Hf O O O Hf O O O O O O O Hf O Hf O O O O O Hf Hf O O O Hf Hf Hf O Hf O Hf O O O Hf O Hf O O O O O Hf O O O O O Hf O O Hf O Hf O O O Hf O O Hf Hf O O Rb O O O O Rb Rb O Ta O O Rb Rb Rb Ta", "tags": "1100110000001101000110000111010110110110110000010000101110000101010101111222211212222121212221212122212221121111211212122121111222121111111122121111111111111111", "positions_angstrom": [[3.376, 2.746, 11.709], [3.247, 5.28, 10.812], [2.245, 6.961, 6.234], [9.739, 0.756, 5.447], [0.791, 1.201, 11.364], [6.58, 10.203, 10.802], [4.377, 3.445, 7.015], [8.325, 4.834, 6.795], [2.793, 5.748, 7.162], [3.972, 4.904, 6.383], [1.731, 2.239, 9.085], [9.006, 8.667, 5.775], [7.081, 0.776, 11.99], [5.816, 1.81, 12.158], [6.05, 4.673, 9.023], [8.951, 9.531, 13.717], [5.438, 9.182, 6.851], [8.047, 7.608, 6.572], [8.058, 1.578, 7.218], [2.317, 9.35, 14.336], [3.925, 7.848, 10.924], [2.16, 9.079, 7.984], [0.265, 2.458, 7.024], [9.608, 6.411, 8.806], [4.755, 3.789, 8.575], [7.129, 3.891, 10.021], [2.776, 5.579, 15.941], [0.505, 10.055, 11.433], [3.973, 8.956, 6.176], [8.98, 4.14, 11.929], [6.451, 1.424, 7.095], [8.186, 1.721, 11.312], [2.608, 4.706, 13.36], [10.213, 9.863, 7.654], [10.259, 5.129, 11.635], [9.746, 2.897, 9.791], [1.187, 9.284, 5.576], [5.532, 6.007, 9.776], [1.07, 9.199, 15.395], [9.506, 5.06, 7.908], [9.683, 5.978, 10.362], [2.697, 4.219, 11.871], [5.422, 9.258, 8.494], [1.712, 4.614, 7.634], [3.032, 2.526, 6.901], [6.487, 8.022, 6.445], [5.645, 2.652, 6.383], [3.947, 6.53, 10.009], [9.346, 2.083, 6.357], [3.34, 6.514, 8.474], [2.411, 8.58, 6.448], [6.914, 4.845, 7.642], [7.666, 0.135, 13.36], [8.411, 7.38, 8.181], [0.19, 9.641, 9.936], [9.7, 9.727, 12.282], [0.708, 2.438, 10.335], [0.404, 7.352, 8.577], [8.251, 6.157, 5.858], [1.647, 2.975, 7.656], [6.047, 0.08, 6.292], [4.29, 1.407, 11.741], [5.942, 1.275, 8.628], [8.408, 3.181, 10.71], [10.173, 9.781, 6.033], [5.523, 0.012, 9.55], [8.738, 3.546, 5.874], [4.205, 0.598, 10.317], [0.667, 8.96, 8.598], [8.287, 8.159, 14.06], [3.948, 0.267, 12.827], [1.539, 9.878, 16.795], [3.704, 9.216, 18.855], [1.866, 4.297, 23.021], [8.863, 4.29, 23.027], [0.114, 0.155, 22.729], [0.119, 6.88, 24.122], [7.096, 7.842, 20.38], [5.362, 9.299, 20.872], [7.117, 5.406, 22.742], [8.831, 0.032, 19.367], [7.117, 0.156, 22.736], [5.368, 5.736, 24.553], [0.098, 2.877, 22.538], [3.615, 1.627, 24.122], [8.834, 6.779, 20.479], [1.864, 0.487, 24.539], [3.626, 6.451, 18.878], [5.363, 2.925, 24.506], [1.87, 9.274, 20.726], [1.874, 8.18, 24.485], [3.633, 8.129, 22.534], [0.11, 1.628, 24.121], [8.723, 5.21, 17.076], [3.624, 6.882, 24.121], [0.22, 3.936, 18.872], [8.87, 8.177, 24.499], [6.922, 6.501, 18.816], [1.87, 5.74, 24.545], [1.857, 2.927, 24.488], [5.369, 9.542, 23.017], [0.102, 7.815, 20.388], [8.866, 0.482, 24.547], [3.618, 0.156, 22.727], [5.374, 8.178, 24.497], [7.134, 2.659, 20.412], [5.368, 0.058, 19.28], [5.369, 4.291, 23.03], [7.113, 9.247, 18.883], [3.576, 2.57, 20.341], [1.879, 3.999, 20.883], [5.35, 5.29, 19.35], [5.36, 0.482, 24.545], [8.867, 1.474, 20.74], [1.886, 6.72, 20.733], [7.113, 1.628, 24.129], [5.341, 1.505, 20.664], [8.865, 9.541, 23.02], [3.674, 1.182, 18.7], [8.872, 5.735, 24.551], [3.623, 2.878, 22.541], [0.234, 6.45, 18.837], [3.621, 5.404, 22.737], [1.794, 10.413, 18.932], [10.486, 1.177, 18.76], [5.341, 4.018, 20.919], [6.992, 3.987, 18.941], [8.856, 2.925, 24.505], [7.111, 2.875, 22.544], [1.867, 9.546, 23.014], [8.816, 9.265, 20.927], [0.115, 5.403, 22.736], [3.602, 7.891, 20.398], [1.849, 1.458, 20.422], [0.109, 2.611, 20.368], [8.865, 3.975, 20.818], [10.458, 9.204, 18.939], [7.139, 1.212, 18.849], [1.869, 5.292, 19.284], [5.335, 6.752, 20.768], [0.113, 8.127, 22.536], [7.121, 6.882, 24.128], [8.838, 5.242, 18.939], [7.123, 8.126, 22.539], [1.065, 3.916, 11.225], [4.132, 7.885, 16.422], [3.613, 3.968, 18.882], [0.32, 5.978, 12.811], [10.128, 9.94, 14.852], [0.367, 4.45, 15.225], [6.786, 7.525, 11.845], [2.994, 2.842, 16.297], [4.485, 7.823, 13.613], [1.463, 5.753, 14.724], [0.816, 7.563, 15.341], [1.699, 9.091, 11.815], [8.275, 5.412, 14.506], [9.432, 2.57, 16.558], [8.824, 7.927, 16.83], [3.374, 8.939, 12.767]]}, "structure_after_r2SCAN": {"cell_angstrom": [10.5, 10.5, 30.0], "elements": "O O O O O O Si Si Si O O O Si O Si Si Si Si O O O O O Si O O O Si O O Si O O O Si O O O Si O O Si O O O O O Si Si O Si O O O O O Si O O Si O Si O Si Si Si O O Si O O O O Hf Hf O Hf Hf O O Hf O O O Hf O O O O O O O Hf O Hf O O O O O Hf Hf O O O Hf Hf Hf O Hf O Hf O O O Hf O Hf O O O O O Hf O O O O O Hf O O Hf O Hf O O O Hf O O Hf Hf O O Rb O O O O Rb Rb O Ta O O Rb Rb Rb Ta", "tags": "1100110000001101000110000111010110110110110000010000101110000101010101111222211212222121212221212122212221121111211212122121111222121111111122121111111111111111", "positions_angstrom": [[3.24, 2.577, 11.696], [3.227, 5.072, 10.734], [2.245, 6.961, 6.234], [9.739, 0.756, 5.447], [0.682, 1.163, 11.395], [6.568, 10.189, 10.758], [4.377, 3.445, 7.015], [8.325, 4.834, 6.795], [2.793, 5.748, 7.162], [3.972, 4.904, 6.383], [1.731, 2.239, 9.085], [9.006, 8.667, 5.775], [6.97, 0.682, 12.035], [5.629, 1.591, 12.276], [6.05, 4.673, 9.023], [8.787, 9.282, 13.511], [5.438, 9.182, 6.851], [8.047, 7.608, 6.572], [8.058, 1.578, 7.218], [2.199, 8.842, 14.518], [3.687, 7.678, 10.996], [2.16, 9.079, 7.984], [0.265, 2.458, 7.024], [9.608, 6.411, 8.806], [4.755, 3.789, 8.575], [7.095, 3.862, 10.016], [2.338, 5.011, 15.917], [0.365, 10.014, 11.466], [3.973, 8.956, 6.176], [8.958, 4.113, 11.885], [6.451, 1.424, 7.095], [8.018, 1.759, 11.469], [2.487, 4.563, 13.303], [10.213, 9.863, 7.654], [10.225, 5.092, 11.592], [9.644, 2.74, 9.778], [1.187, 9.284, 5.576], [5.478, 5.98, 9.78], [0.738, 8.766, 15.334], [9.506, 5.06, 7.908], [9.639, 5.955, 10.336], [2.611, 4.074, 11.827], [5.422, 9.258, 8.494], [1.712, 4.614, 7.634], [3.032, 2.526, 6.901], [6.487, 8.022, 6.445], [5.645, 2.652, 6.383], [3.862, 6.413, 10.035], [9.346, 2.083, 6.357], [3.34, 6.514, 8.474], [2.411, 8.58, 6.448], [6.914, 4.845, 7.642], [7.525, -0.052, 13.36], [8.411, 7.38, 8.181], [0.314, 9.689, 9.917], [9.412, 9.652, 12.025], [0.638, 2.354, 10.313], [0.404, 7.352, 8.577], [8.251, 6.157, 5.858], [1.647, 2.975, 7.656], [6.047, 0.08, 6.292], [4.123, 1.219, 11.778], [5.942, 1.275, 8.628], [8.35, 3.123, 10.729], [10.173, 9.781, 6.033], [5.503, 0.011, 9.543], [8.738, 3.546, 5.874], [4.155, 0.499, 10.304], [0.667, 8.96, 8.598], [8.158, 7.879, 13.764], [3.653, 0.087, 12.821], [0.868, 9.475, 16.748], [2.685, 8.538, 18.744], [0.809, 3.558, 22.857], [7.806, 3.551, 22.864], [-0.943, -0.584, 22.566], [-0.938, 6.141, 23.959], [6.049, 7.143, 20.196], [4.342, 8.562, 20.713], [6.06, 4.667, 22.579], [7.792, -0.639, 19.207], [6.06, -0.582, 22.573], [4.311, 4.997, 24.39], [-0.959, 2.138, 22.375], [2.558, 0.888, 23.958], [7.786, 6.069, 20.233], [0.807, -0.252, 24.376], [2.574, 5.772, 18.745], [4.306, 2.186, 24.343], [0.833, 8.554, 20.593], [0.817, 7.441, 24.322], [2.576, 7.39, 22.37], [-0.947, 0.889, 23.958], [7.772, 4.555, 16.854], [2.567, 6.143, 23.958], [-0.842, 3.28, 18.716], [7.812, 7.438, 24.336], [5.826, 5.825, 18.595], [0.813, 5.001, 24.382], [0.8, 2.188, 24.325], [4.312, 8.803, 22.854], [-0.937, 7.132, 20.217], [7.808, -0.257, 24.383], [2.561, -0.582, 22.564], [4.317, 7.439, 24.333], [6.086, 1.961, 20.256], [4.341, -0.629, 19.174], [4.312, 3.552, 22.866], [6.069, 8.557, 18.689], [2.545, 1.885, 20.218], [0.818, 3.279, 20.718], [4.287, 4.595, 19.204], [4.303, -0.257, 24.381], [7.813, 0.763, 20.595], [0.825, 6.015, 20.6], [6.056, 0.889, 23.966], [4.308, 0.788, 20.558], [7.808, 8.802, 22.856], [2.675, 0.523, 18.59], [7.815, 4.996, 24.387], [2.566, 2.139, 22.377], [-0.768, 5.803, 18.641], [2.564, 4.665, 22.574], [0.819, 9.76, 18.869], [9.429, 0.525, 18.603], [4.29, 3.288, 20.742], [5.948, 3.306, 18.767], [7.799, 2.186, 24.341], [6.054, 2.136, 22.38], [0.81, 8.807, 22.85], [7.775, 8.539, 20.732], [-0.942, 4.664, 22.573], [2.561, 7.182, 20.261], [0.808, 0.766, 20.289], [-0.953, 1.927, 20.208], [7.809, 3.267, 20.624], [9.474, 8.551, 18.767], [6.082, 0.532, 18.707], [0.822, 4.619, 19.16], [4.306, 6.028, 20.614], [-0.944, 7.388, 22.373], [6.064, 6.143, 23.965], [7.757, 4.544, 18.75], [6.066, 7.387, 22.375], [0.984, 3.841, 11.148], [3.975, 7.174, 16.547], [2.558, 3.282, 18.739], [0.377, 5.968, 12.681], [10.021, 9.618, 14.543], [-0.124, 4.127, 14.876], [6.649, 7.51, 11.699], [2.52, 2.125, 16.276], [4.546, 7.772, 13.584], [1.124, 5.38, 14.654], [0.448, 7.156, 15.274], [1.466, 9.05, 12.031], [7.661, 5.012, 14.34], [8.984, 2.093, 16.312], [8.389, 7.272, 16.626], [3.202, 8.727, 12.898]]}, "run_times": ["melt and quench of 2 cells with the learned potential PET-MAD, 64 runs (160 atoms): 2,483 to 6,581 s each on 4 vCPUs (AMD EPYC, Intel Xeon).", "r²SCAN relaxation, 122 runs (160 atoms): 119 to 1,539 s each on 16 vCPUs (AMD EPYC, Intel Xeon).", "HSE06 single point, 3 runs (160 atoms): 380 to 467 s each on 16 vCPUs (AMD EPYC)."]}